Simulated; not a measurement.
{"formula": "LiCo2P3O10", "space_group": "P2_1/m", "property": "band gap", "method": {"name": "HSE06, without phonons or spin–orbit coupling", "program": "dft", "known_error": "In our tests on 44 magnetic insulators of 3d metals, HSE06 missed the measured gap, mostly an edge of absorption, by 0.7 eV on average, and was usually too wide."}, "notes": ["Whether the gap is direct is judged in the zone of the magnetic cell, which is twice as large as the crystal's primitive cell and folds its bands.", "Excitations within a partly filled d shell can absorb light far below this gap.", "The remaining notes are on the crystal's structure and ground state.", "r²SCAN+U can choose the wrong magnetic order, or give one to a crystal that really has none."], "values": {"band_gap_eV": 4.67, "gap_type": "indirect, but nearly direct", "least_direct_gap_eV": 4.69, "sizes_of_the_largest_moments_within_atomic_spheres_μB": {"Co": 2.65}}, "structure": {"cell": {"a": 4.595, "b": 8.486, "c": 9.008, "beta": 97.86}, "sites": [["Li", "2a", 0, 0, 0], ["Co", "4f", 0.0368, 0.0692, 0.3356], ["P", "2e", 0.3302, 0.25, 0.8226], ["P", "2e", 0.4593, 0.25, 0.1428], ["P", "2e", 0.6041, 0.25, 0.5376], ["O", "2e", 0.2997, 0.25, 0.447], ["O", "2e", 0.5534, 0.25, 0.975], ["O", "2e", 0.5645, 0.25, 0.7112], ["O", "2e", 0.7589, 0.25, 0.239], ["O", "4f", 0.158, 0.0997, 0.8142], ["O", "4f", 0.2252, 0.5995, 0.4834], ["O", "4f", 0.2838, 0.1005, 0.1562]], "relaxed_in": "r²SCAN+U (U = 2.3 eV on Co)", "starting_structure": "a measured one from the Crystallography Open Database"}, "ground_state": {"method": "r²SCAN+U", "program": "dft", "energy_above_hull_meV_per_atom": 0, "band_gap_eV": 3.56, "magnetic_order": "antiferromagnetic"}, "run_times": {"this_property": ["HSE06 single point with band energies (64 atoms, 8 k-points, bands at 5 k-points, spin-polarised): 1.8 min on 32 vCPUs (AMD EPYC)."]}}